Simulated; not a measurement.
{"formula": "Gd3GaO6", "space_group": "Cmc2_1", "property": "dielectric response", "method": {"name": "r²SCAN finite displacements for the vibrations and the Born charges, by forces and Berry phases, and HSE06 perturbation theory for the electronic permittivity, at 0 K, in its magnetic order", "program": "dft", "known_error": "In our tests of this method on magnetic insulators in which HSE06 gave a value, most of them with a U, the electronic permittivity was typically 5% from the measured one (12 crystals, whose mean errors reached 10%), and the static one typically 7% (15, many measured at room temperature, whose mean errors reached 21%)."}, "notes": ["The indices and the reflectance, at normal incidence, hold well below the gap and above the vibrations, and the polarisability is by Clausius and Mossotti's relation. A single permittivity is a mean over directions, and the single index and the reflectance follow from the mean electronic permittivity. The principal indices are listed lowest first, and the birefringence is their spread.", "Tensors have x along a and y in the plane of a and b, and a Born tensor is that of the atom at its site's listed position, with a row for each direction of the field. An element's sites are numbered in the structure's order.", "The listed frequencies are harmonic, at Γ and transverse, with each degenerate set given once. Stability away from Γ wasn't calculated.", "The static permittivity is for a cell that keeps its shape, so it leaves out any part from a piezoelectric strain.", "The remaining notes are on the crystal's structure and ground state.", "The gap in r²SCAN is typically 20 to 30% too narrow, by our tests.", "r²SCAN can choose the wrong magnetic order, or give one to a crystal that really has none."], "caution": "Some of these results are doubtful; see the notes after them.", "structure": {"cell": {"a": 8.984, "b": 11.264, "c": 5.477}, "sites": [["Gd", "4a", 0, 0.1032, 0], ["Gd", "8b", 0.193, 0.3944, 0.0452], ["Ga", "4a", 0, 0.3074, 0.5777], ["O", "4a", 0, 0.2846, 0.2456], ["O", "4a", 0, 0.4594, 0.7142], ["O", "8b", 0.1563, 0.2375, 0.7508], ["O", "8b", 0.16, 0.0152, 0.2741]], "relaxed_in": "r²SCAN", "starting_structure": "a measured one from the Crystallography Open Database"}, "values": {"static_permittivity": 14.5, "electronic_permittivity": 3.81, "ionic_permittivity": 10.7, "refractive_index": 1.95, "principal_refractive_indices": [1.938, 1.944, 1.971], "birefringence": 0.032, "reflectance_below_the_gap": 0.104, "electronic_polarisability_Å3_per_formula_unit": 16.0, "static_permittivity_tensor": [[15.1, 0, 0], [0, 14.2, 0], [0, 0, 14.1]], "electronic_permittivity_tensor": [[3.78, 0, 0], [0, 3.76, 0], [0, 0, 3.88]], "born_charges_e": [{"site": "Gd1", "mean": 3.82, "tensor": [[3.75, 0, 0], [0, 3.77, -0.17], [0, -0.13, 3.94]]}, {"site": "Gd2", "mean": 3.9, "tensor": [[3.99, 0.35, 0.2], [0.27, 3.87, -0.04], [0.13, -0.07, 3.84]]}, {"site": "Ga", "mean": 2.69, "tensor": [[2.46, 0, 0], [0, 2.61, -0.12], [0, -0.01, 3.02]]}, {"site": "O1", "mean": -2.34, "tensor": [[-2.08, 0, 0], [0, -2.23, 0], [0, -0.04, -2.73]]}, {"site": "O2", "mean": -2.25, "tensor": [[-2.26, 0, 0], [0, -2.46, 0.18], [0, 0.24, -2.03]]}, {"site": "O3", "mean": -2.32, "tensor": [[-2.27, 0.28, 0.09], [0.33, -2.51, -0.27], [0.21, -0.27, -2.17]]}, {"site": "O4", "mean": -2.54, "tensor": [[-2.66, -0.08, -0.23], [-0.05, -2.21, -0.16], [-0.15, -0.13, -2.76]]}], "infrared_active_frequencies_cm-1": [97, 106, 111, 111, 123, 126, 131, 156, 157, 169, 178, 182, 191, 212, 220, 236, 236, 238, 293, 299, 305, 321, 332, 337, 338, 339, 343, 344, 387, 393, 402, 413, 429, 479, 510, 543, 560, 566, 567, 579, 610, 629, 639, 664], "permittivity_that_each_adds": [0.04, 0.04, 0.16, 0.05, 0.0, 0.01, 0.01, 1.11, 0.01, 1.14, 0.67, 0.25, 0.0, 0.14, 0.02, 0.0, 0.06, 0.0, 0.38, 1.61, 1.94, 0.36, 0.08, 0.17, 1.31, 0.03, 0.0, 0.19, 0.08, 0.31, 0.06, 0.03, 0.03, 0.0, 0.0, 0.0, 0.13, 0.0, 0.0, 0.13, 0.12, 0.0, 0.0, 0.0], "other_optical_frequencies_cm-1": [71, 114, 131, 139, 169, 231, 281, 339, 355, 370, 413, 543, 596], "highest_polar_longitudinal_frequency_cm-1": 679}, "measured": ["Measured on Gd0.3Ga0.1O0.6 (alloy): static permittivity 20.8 (film, stack on GaAs including 1 nm Ga2O3 template layer, quasi-static C-V)."], "ground_state": {"method": "r²SCAN", "program": "dft", "energy_above_hull_meV_per_atom": 0, "magnetic_order": "antiferromagnetic", "kind_of_order_is_decided_in_this_method": false}, "notes_on_the_results": {"notes": ["Perturbation theory here doesn't take r²SCAN with spin, so the electronic permittivity is HSE06's, on the same structure. The field's k-mesh was a little too coarse. So HSE06's response is corrected by half of the change that PBEsol shows from that mesh to a converged one, since HSE06's electronic permittivity changed by about that share in our tests. Uncorrected, the mean electronic permittivity is 3.75.", "Of the 10.7 that the ions add to the mean permittivity, 1.94 comes from the vibration at 305 cm⁻¹ (kinetic energy 82% O and 12% Ga), 1.61 from that at 299 cm⁻¹ (84% O and 11% Ga) and 1.31 from that at 338 cm⁻¹ (87% O). The lowest vibration that adds 0.1 or more is at 111 cm⁻¹ (95% Gd), and adds 0.16. The polar vibrations' mean frequency, weighted by what each adds and taken over inverse squares, is 228 cm⁻¹.", "The lowest optical vibration's kinetic energy is 82% Gd and 12% Ga, and the highest one's 95% O.", "For comparison, the crystal was relaxed again and calculated wholly in PBEsol. Its volume there is 1.9% smaller. That gives a mean electronic permittivity of 4.54 and a static one of 15.7, with the lowest vibration at 70 cm⁻¹. That relaxation, and any run in PBEsol with phonons or Berry phases, count in this record's times, but not in its values.", "The remaining notes are on the crystal's structure and ground state.", "The magnetic order is undecided, since the lowest states are too close to rank with confidence."]}, "run_times": {"this_property": ["r²SCAN finite-difference Γ-point phonons with their ground state (20 atoms, 48 k-points, spin-polarised): 21 min on 16 vCPUs (AMD EPYC).", "r²SCAN single point with Berry-phase polarisation, 35 runs (20 atoms, 80 k-points, spin-polarised): 71 s to 7.3 min each on 16 vCPUs, summing to 71 min.", "HSE06 single point (20 atoms, 8 k-points, spin-polarised): 1.8 min on 16 vCPUs (Intel Xeon).", "HSE06 DFPT permittivity and Born charges with their ground state (20 atoms, 8 k-points, spin-polarised): 9.2 min on 16 vCPUs (AMD EPYC).", "PBEsol single point (20 atoms, 48 k-points, spin-polarised): 32 s on 4 vCPUs (AMD EPYC).", "PBEsol single point, 2 runs (20 atoms, spin-polarised): 48 s (180 k-points) and 50 s (175 k-points) on 16 vCPUs (AMD EPYC).", "PBEsol single point with band energies, 4 runs (20 atoms, spin-polarised): from 56 s (180 k-points, bands at 10 k-points) to 3.5 min (175 k-points, bands at 10 k-points) on 16 vCPUs, summing to 7.0 min.", "PBEsol DFPT permittivity and Born charges with their ground state, 2 runs (20 atoms, spin-polarised): 54 s (8 k-points) and 3.4 min (48 k-points, 96-point k-mesh for the field's response in a reduced basis) on 16 vCPUs (AMD EPYC).", "PBEsol relaxation (20 atoms, 48 k-points, spin-polarised, 6 steps): 50 s on 16 vCPUs (AMD EPYC).", "PBEsol DFPT Γ-point phonons, permittivity and Born charges with their ground state (20 atoms, 48 k-points, 96-point k-mesh for the field's response in a reduced basis, spin-polarised): 54 min on 16 vCPUs (AMD EPYC).", "Together these used 46 vCPU-hours."]}}